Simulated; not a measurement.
{"material": "amorphous SiO₂/largely crystalline HfO₂ with an oxide layer of 75% Dy and 25% Ta", "family": "dipole layers between amorphous silica and largely crystalline hafnia", "design": {"dopant": "Dy", "codopant": "Ta", "share": 25}, "added_cations_1e14_per_cm2": {"Dy": 5.44, "Ta": 1.81}, "method": "Learned potentials made this structure. NEP89 quenched the two films, and PET-MAD relaxed them, and then, with every mass set to 25 u, melted the middle of the stack at 5000 K, held it at 3200 K for 4.5 ps, cooled it to 1400 K in 9 ps and then to 100 K, and relaxed it. r²SCAN in our DFT code at 500 eV (PAW, Γ point, dipole correction) then relaxed it for up to 12 steps, towards 0.12 eV/Å. Atoms tagged 0 stayed where the potentials put them, and those tagged 2 moved as one body. The undoped stacks' and crystalline oxides' values were calculated beforehand in our DFT code, with the same PAW files. A threshold shift is the vacuum step of a blank, which is the same stack with a layer of HfO₂, less this stack's. The learned potential is poor for open 4f shells, so it melted Y in place of Dy, and only the DFT relaxation tells the two apart. There Dy is trivalent, with its 4f electrons held in the core, so their levels are left out of the gap.", "check_against_measurements": "This method missed its check: for six elements, differences between mean shifts were 0.32 V off, where 0.25 was allowed and predicting no change gives 0.44. That supports a large change's direction, and not its size. The other quantities are unchecked. Measured with Dy alone, in other stacks: about −0.25 V from a 1 nm cap, of which an unknown share reached the interface (Van Elshocht et al., Journal of Vacuum Science and Technology B 27, 209, 2009).", "limits": "There is no silicon channel, gate metal or fixed charge, and the layer was put at the interface by hand. The potentials have no explicit long-range electrostatics. PET-MAD's energies favour large dipoles more than r²SCAN's do, so it probably exaggerates differences between layers. The slab's free faces can set its gap. The melt's height is fixed by an assumed volume for each oxide, which the added thickness mostly repeats.", "note": "This is one small glass. Its step scatters from glass to glass by 0.6 to 1.2 V, depending on the layer, so only the mean of many is a prediction. A state's shares are as our DFT code divides it among the atoms, and another division would give other shares.", "caution": "Some of these results are doubtful; see the notes after them.", "zero_of_the_shifts": "The blank only adds HfO₂ to HfO₂, which should shift nothing, yet its vacuum step lies 0.26 ± 0.05 V from that of the stack with no layer, for an unknown cause. So the zero of these shifts is unsure by about that much, and those from the blank were mostly more negative than the measured ones.", "threshold_shift_of_all_cells_V": {"mean": -0.302, "standard_error": 0.072, "cells": 127, "mean_from_the_stack_with_no_layer": -0.039}, "r2SCAN": {"vacuum_step_hafnia_less_silica_eV": -2.204, "slab_gap_eV": 4.107, "highest_filled_state_shares": {"Si": 0.04, "O": 0.95, "Hf": 0.0, "Ta": 0.0, "Dy": 0.02}, "lowest_empty_state_shares": {"Si": 0.0, "O": 0.41, "Hf": 0.59, "Ta": 0.0, "Dy": 0.0}, "threshold_shift_V": 0.272, "largest_force_left_eV_per_angstrom": 0.074, "dopants": {"Dy": {"effective_coordination_number": 5.37, "oxygen_bond_angstrom": 2.263, "share_of_its_oxygens_on_Si": 0.52, "share_of_its_oxygens_on_Hf": 0.55}, "Ta": {"effective_coordination_number": 4.81, "oxygen_bond_angstrom": 1.916, "share_of_its_oxygens_on_Si": 0.2, "share_of_its_oxygens_on_Hf": 0.6}}, "Si_O_Si_bridges": 39, "oxygens_on_one_Si": 18, "O_O_bonds": 0}, "structure_from_the_learned_potentials": {"cell_angstrom": [10.5, 10.5, 29.0], "elements": "Si O O O O Si Si O O O Si O Si O O Si Si O Si Si O O O O O O O Si O O Si O O O O O O O Si O Si Si O O Si O Si O O O O Si O O O O Si O O O Si O O Si O O Si O O Si Si Si O Hf Hf O O O O O O O O Hf O Hf O O O O O Hf O Hf O Hf O O O O O Hf Hf O O Hf Hf O O O O O Hf Hf O O O O Hf Hf O O O O Hf Hf O O O O Hf Hf O O Hf Hf O Hf Hf O O O Hf O Ta Dy O O O O O O Dy O O O O Dy Dy Ta O O O Dy O Dy", "tags": "0000010110110111001010101011001011000011011001010110110111100001101001002212221211111122212121211221211122121112221111221221121112222221122122111111111111111111111111", "positions_angstrom": [[2.89, 8.423, 5.633], [7.888, 6.806, 5.981], [8.286, 2.009, 6.959], [9.665, 8.575, 5.485], [4.387, 8.602, 5.057], [6.902, 8.526, 16.54], [6.776, 9.222, 8.514], [7.279, 10.38, 9.569], [9.492, 10.189, 14.259], [8.072, 8.752, 7.65], [2.576, 8.403, 11.212], [9.843, 3.726, 9.62], [1.938, 3.24, 6.7], [7.247, 0.686, 12.351], [7.65, 4.763, 10.525], [9.02, 5.121, 9.69], [1.843, 8.073, 8.174], [3.144, 2.26, 6.22], [9.542, 6.37, 12.154], [1.388, 6.0, 6.175], [6.383, 2.096, 10.344], [4.971, 0.527, 5.468], [4.169, 8.476, 11.118], [1.742, 9.541, 5.276], [0.135, 1.16, 16.907], [8.966, 5.626, 8.169], [9.64, 6.383, 10.521], [6.842, 5.389, 11.775], [0.643, 9.047, 7.633], [0.4, 2.81, 6.396], [10.258, 2.168, 9.833], [2.182, 4.626, 5.937], [2.244, 4.592, 10.893], [5.495, 7.684, 16.685], [7.006, 9.18, 5.223], [5.868, 2.868, 5.912], [1.496, 6.551, 7.706], [10.315, 5.756, 5.877], [5.097, 2.301, 19.062], [6.217, 8.062, 9.494], [8.16, 8.385, 6.056], [7.499, 0.982, 10.783], [9.927, 7.782, 12.856], [10.125, 0.452, 6.005], [8.85, 5.644, 6.546], [1.89, 9.757, 11.692], [0.329, 9.528, 6.095], [2.023, 8.015, 9.747], [4.987, 1.571, 7.971], [0.305, 3.404, 18.1], [3.202, 3.428, 13.659], [9.874, 1.693, 6.977], [1.288, 2.297, 10.497], [9.092, 1.484, 10.738], [2.157, 7.042, 5.197], [5.619, 6.291, 11.273], [5.67, 7.909, 11.019], [4.088, 3.146, 9.76], [7.918, 6.316, 12.621], [5.635, 9.435, 7.387], [4.702, 1.822, 6.379], [6.578, 3.609, 8.273], [3.113, 8.473, 7.25], [2.514, 6.72, 13.915], [2.136, 7.302, 12.409], [1.97, 3.516, 8.285], [2.469, 3.449, 9.828], [10.328, 1.296, 8.462], [8.047, 4.34, 6.082], [5.501, 2.635, 9.109], [7.188, 3.207, 6.804], [5.518, 9.542, 5.774], [3.54, 2.067, 22.115], [0.039, 0.596, 23.508], [1.873, 7.277, 18.505], [7.035, 2.066, 22.119], [5.284, 4.554, 23.885], [5.29, 6.995, 23.936], [3.529, 6.012, 18.077], [5.291, 9.803, 23.881], [8.809, 3.49, 20.21], [8.181, 1.697, 15.752], [1.781, 8.566, 20.284], [3.386, 9.84, 19.774], [1.761, 5.819, 19.91], [0.639, 4.489, 16.03], [0.036, 4.594, 21.928], [0.034, 7.318, 22.122], [0.045, 9.845, 21.924], [3.177, 8.773, 18.071], [1.792, 9.8, 23.879], [7.408, 5.111, 19.81], [3.537, 4.595, 21.929], [2.069, 2.012, 18.087], [0.037, 2.069, 22.122], [0.195, 4.426, 19.825], [1.507, 5.553, 14.443], [3.538, 7.315, 22.125], [8.785, 4.554, 23.883], [8.661, 8.727, 20.325], [7.042, 7.314, 22.116], [7.159, 10.001, 19.717], [5.517, 5.788, 17.581], [9.236, 4.968, 16.514], [1.792, 1.742, 23.931], [3.54, 0.596, 23.506], [3.125, 1.753, 14.986], [8.784, 6.998, 23.943], [7.302, 6.561, 18.232], [5.404, 5.7, 19.768], [6.874, 4.011, 18.271], [3.544, 9.84, 21.924], [7.038, 5.848, 23.512], [8.786, 3.184, 22.41], [5.199, 3.226, 20.384], [4.119, 3.367, 18.213], [1.374, 0.919, 14.297], [5.551, 5.03, 15.756], [7.037, 0.598, 23.51], [8.787, 8.434, 22.407], [1.475, 0.46, 19.288], [1.785, 4.55, 23.884], [8.792, 9.807, 23.875], [5.136, 2.613, 14.975], [9.239, 6.691, 17.472], [1.787, 8.431, 22.407], [3.901, 1.189, 19.246], [8.94, 0.603, 19.321], [0.841, 6.22, 17.144], [5.285, 1.747, 23.938], [5.287, 3.186, 22.41], [5.291, 8.432, 22.409], [1.781, 6.993, 23.937], [7.038, 9.844, 21.927], [0.033, 5.846, 23.513], [3.587, 4.741, 19.784], [1.982, 3.268, 20.145], [1.788, 3.184, 22.408], [3.535, 5.846, 23.515], [9.367, 5.88, 19.392], [8.786, 1.747, 23.937], [7.039, 4.592, 21.928], [10.392, 9.744, 19.707], [0.014, 8.321, 18.271], [10.004, 1.323, 15.204], [1.259, 3.754, 12.62], [6.437, 1.405, 18.825], [10.447, 3.096, 14.62], [7.204, 9.358, 17.862], [3.05, 0.748, 16.751], [6.202, 4.301, 12.824], [3.988, 6.066, 13.875], [0.962, 9.357, 13.499], [5.284, 9.165, 20.159], [2.169, 3.151, 16.312], [6.57, 8.594, 12.134], [8.208, 7.732, 15.954], [8.459, 2.363, 18.007], [3.941, 9.244, 15.984], [4.864, 4.354, 14.169], [10.121, 4.991, 12.623], [2.422, 8.096, 14.825], [6.512, 9.504, 15.276], [7.987, 8.536, 13.66], [4.265, 0.212, 14.411], [6.424, 0.998, 14.325]]}, "structure_after_r2SCAN": {"cell_angstrom": [10.5, 10.5, 29.0], "elements": "Si O O O O Si Si O O O Si O Si O O Si Si O Si Si O O O O O O O Si O O Si O O O O O O O Si O Si Si O O Si O Si O O O O Si O O O O Si O O O Si O O Si O O Si O O Si Si Si O Hf Hf O O O O O O O O Hf O Hf O O O O O Hf O Hf O Hf O O O O O Hf Hf O O Hf Hf O O O O O Hf Hf O O O O Hf Hf O O O O Hf Hf O O O O Hf Hf O O Hf Hf O Hf Hf O O O Hf O Ta Dy O O O O O O Dy O O O O Dy Dy Ta O O O Dy O Dy", "tags": "0000010110110111001010101011001011000011011001010110110111100001101001002212221211111122212121211221211122121112221111221221121112222221122122111111111111111111111111", "positions_angstrom": [[2.89, 8.423, 5.633], [7.888, 6.806, 5.981], [8.286, 2.009, 6.959], [9.665, 8.575, 5.485], [4.387, 8.602, 5.057], [7.168, 8.571, 16.342], [6.776, 9.222, 8.514], [7.304, 10.381, 9.543], [9.648, 10.234, 14.116], [8.072, 8.752, 7.65], [2.618, 8.425, 11.148], [9.934, 3.74, 9.591], [1.938, 3.24, 6.7], [7.4, 0.572, 12.304], [7.739, 4.764, 10.478], [9.111, 5.127, 9.667], [1.843, 8.073, 8.174], [3.144, 2.26, 6.22], [9.633, 6.384, 12.118], [1.388, 6.0, 6.175], [6.397, 2.069, 10.354], [4.971, 0.527, 5.468], [4.191, 8.452, 10.952], [1.742, 9.541, 5.276], [0.34, 1.122, 16.788], [8.966, 5.626, 8.169], [9.754, 6.374, 10.49], [6.938, 5.41, 11.707], [0.643, 9.047, 7.633], [0.4, 2.81, 6.396], [10.307, 2.183, 9.818], [2.182, 4.626, 5.937], [2.276, 4.639, 10.823], [5.778, 7.713, 16.498], [7.006, 9.18, 5.223], [5.868, 2.868, 5.912], [1.496, 6.551, 7.706], [10.315, 5.756, 5.877], [5.39, 2.303, 18.818], [6.285, 8.022, 9.466], [8.16, 8.385, 6.056], [7.552, 0.973, 10.741], [10.032, 7.814, 12.772], [10.125, 0.452, 6.005], [8.85, 5.644, 6.546], [1.989, 9.789, 11.672], [0.329, 9.528, 6.095], [1.959, 8.023, 9.746], [4.987, 1.571, 7.971], [0.498, 3.411, 17.884], [3.352, 3.442, 13.508], [9.874, 1.693, 6.977], [1.336, 2.306, 10.493], [9.118, 1.532, 10.71], [2.157, 7.042, 5.197], [5.665, 6.25, 11.22], [5.681, 7.868, 10.96], [4.119, 3.15, 9.761], [7.993, 6.384, 12.521], [5.635, 9.435, 7.387], [4.702, 1.822, 6.379], [6.578, 3.609, 8.273], [3.113, 8.473, 7.25], [2.685, 6.726, 13.827], [2.239, 7.328, 12.362], [1.97, 3.516, 8.285], [2.505, 3.457, 9.803], [10.328, 1.296, 8.462], [8.047, 4.34, 6.082], [5.521, 2.625, 9.109], [7.188, 3.207, 6.804], [5.518, 9.542, 5.774], [3.859, 2.046, 21.869], [0.358, 0.575, 23.262], [2.191, 7.283, 18.286], [7.354, 2.045, 21.873], [5.603, 4.533, 23.639], [5.609, 6.974, 23.69], [3.839, 6.035, 17.863], [5.61, 9.782, 23.635], [9.125, 3.515, 19.996], [8.391, 1.726, 15.646], [2.097, 8.555, 20.044], [3.698, 9.847, 19.532], [2.084, 5.83, 19.706], [0.825, 4.49, 15.896], [0.355, 4.573, 21.682], [0.353, 7.297, 21.876], [0.363, 9.824, 21.678], [3.49, 8.788, 17.846], [2.111, 9.779, 23.633], [7.723, 5.135, 19.588], [3.856, 4.574, 21.683], [2.319, 2.008, 17.9], [0.356, 2.048, 21.876], [0.496, 4.479, 19.583], [1.686, 5.545, 14.314], [3.856, 7.294, 21.879], [9.104, 4.533, 23.637], [8.977, 8.71, 20.081], [7.361, 7.292, 21.87], [7.471, 10.008, 19.509], [5.827, 5.821, 17.374], [9.455, 5.068, 16.296], [2.11, 1.721, 23.685], [3.859, 0.575, 23.26], [3.304, 1.758, 14.812], [9.102, 6.977, 23.697], [7.598, 6.609, 18.041], [5.711, 5.699, 19.555], [7.215, 4.047, 18.059], [3.862, 9.819, 21.678], [7.357, 5.827, 23.266], [9.105, 3.163, 22.164], [5.498, 3.206, 20.15], [4.475, 3.403, 17.965], [1.545, 0.897, 14.188], [5.823, 5.079, 15.553], [7.355, 0.577, 23.264], [9.106, 8.413, 22.161], [1.781, 0.461, 19.117], [2.104, 4.529, 23.638], [9.11, 9.786, 23.63], [5.267, 2.658, 14.902], [9.507, 6.77, 17.264], [2.106, 8.41, 22.161], [4.189, 1.204, 19.0], [9.233, 0.621, 19.181], [1.11, 6.173, 17.023], [5.604, 1.726, 23.692], [5.605, 3.165, 22.164], [5.609, 8.411, 22.163], [2.1, 6.972, 23.691], [7.357, 9.823, 21.681], [0.352, 5.825, 23.267], [3.903, 4.744, 19.544], [2.279, 3.268, 19.865], [2.107, 3.163, 22.162], [3.853, 5.825, 23.269], [9.67, 5.921, 19.178], [9.104, 1.726, 23.691], [7.358, 4.57, 21.682], [10.695, 9.75, 19.468], [0.34, 8.368, 18.002], [10.202, 1.314, 15.082], [1.355, 3.789, 12.553], [6.73, 1.408, 18.604], [10.63, 3.081, 14.51], [7.538, 9.378, 17.661], [3.277, 0.735, 16.57], [6.366, 4.258, 12.726], [4.165, 6.099, 13.766], [1.095, 9.312, 13.471], [5.592, 9.167, 19.928], [2.392, 3.157, 16.157], [6.498, 8.582, 12.108], [8.458, 7.798, 15.719], [8.758, 2.37, 17.862], [4.221, 9.259, 15.766], [5.018, 4.372, 14.041], [10.186, 5.015, 12.639], [2.612, 8.082, 14.768], [6.705, 9.588, 15.139], [8.093, 8.674, 13.437], [4.488, 0.265, 14.216], [6.617, 1.102, 14.245]]}, "notes_on_the_results": {"known_limit": "Where our DFT code holds a lanthanide's 4f shell in the core, it uses pslibrary's PAW files with an added f projector. That projector was set by agreement with VASP, so a repeat in VASP isn't wholly independent. "}, "run_times": ["melt and quench of 2 cells with the learned potential PET-MAD, 64 runs (166 atoms): 2,088 to 6,981 s each on 4 vCPUs (AMD EPYC, Intel Xeon).", "r²SCAN relaxation in our DFT code, 127 runs (166 atoms): 126 to 1,321 s each on 16 vCPUs (AMD EPYC, Intel Xeon).", "HSE06 single point in our DFT code, 4 runs (166 atoms): 553 to 970 s each on 16 vCPUs (AMD EPYC, Intel Xeon)."]}